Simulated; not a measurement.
{"formula": "La2IrZnIn", "space_group": "P2_1/m", "property": "orbital make-up of the electronic states", "method": {"name": "r²SCAN, with Löwdin's projections of the states", "program": "our DFT code", "known_error": "In our tests on 61 crystals, our DFT code and VASP agreed within 0.05 eV on a centre and 1 point on a share nine times in ten, but another choice of orbitals often changes a share by 10 to 60% of itself, and typically moves a centre by 0.1 eV, or by 0.3 for an early metal's d and 0.7 for a metal's p."}, "notes": ["Our DFT code projects the states on free atoms' orbitals, made orthogonal by Löwdin's method, and our own script averages over energy, so counts and shares are approximate.", "A shell's centre is the mean energy of the middle 80% of its filled states, over all its element's atoms, and its marks are the means around their 10% and 90% points. Its count includes its share of the bonds, so a formally empty shell has one too.", "In our tests against measurement (in arXiv:1505.05245 and arXiv:2007.11150), r²SCAN put the d states of Zn and Cd 1.6 to 3.2 eV too high.", "Energies are from the Fermi level, and states are counted down to −12 eV, or −17 for La 5d, Zn 3d, In 5s and In 5p. A shell may have gaps between its marks, so its centre is a mean and needn't be a level. Weight in a distant band can pull a mark far out, and the centre too.", "Densities of states are of both spins, and are converged to about 5%, except beside narrow peaks and in dips. Those at the Fermi level are averaged over about 0.1 eV, so beside a steep edge they take in its tail.", "The rest of the states lies in shells that aren't named, such as most elements' outer s, or in no orbital, as between the atoms. Most metals' empty p shells aren't projected on, so their neighbours' counts and shares take in part of that weight.", "The d shell of La is wide enough to take in part of the neighbours' states, so its weight in the filled states and at the Fermi level can be too high.", "The f shell of La is empty in the free atom, so its count is mixed in from other states, and its weight in the filled states and at the Fermi level depends much on the projection.", "These states are calculated without spin–orbit coupling, which would split In 5p and Ir 5d."], "values": {"filled_shells": {"La 5d": {"electrons_per_atom": 2.2, "centre_eV": -2.21, "lower_mark_eV": -5.0, "upper_mark_eV": -0.3}, "La 4f": {"electrons_per_atom": 0.2, "centre_eV": -1.71, "lower_mark_eV": -3.6, "upper_mark_eV": -0.2}, "Ir 5d": {"electrons_per_atom": 8.0, "centre_eV": -2.49, "lower_mark_eV": -3.7, "upper_mark_eV": -1.2}, "Zn 3d": {"electrons_per_atom": 9.9, "centre_eV": -7.23, "lower_mark_eV": -7.4, "upper_mark_eV": -7.1}, "In 5s": {"electrons_per_atom": 1.3, "centre_eV": -5.4, "lower_mark_eV": -7.4, "upper_mark_eV": -2.6}, "In 5p": {"electrons_per_atom": 2.6, "centre_eV": -1.55, "lower_mark_eV": -4.8, "upper_mark_eV": -0.3}}, "states_at_the_fermi_level_per_eV_per_atom": 0.56, "mean_states_per_eV_per_atom_in_ranges_from_the_fermi_level": {"−1.5 to 0 eV": 0.66, "−0.3 to 0 eV": 0.64, "0 to 0.3 eV": 0.53, "0 to 1.5 eV": 0.67}, "shares_at_the_fermi_level_percent": {"La 5d": 44, "In 5p": 25, "Ir 5d": 11, "La 4f": 6, "In 5s": 1, "the rest": 13}, "states_at_the_fermi_level_per_eV_per_atom_of_its_element": {"La 5d": 0.62, "La 4f": 0.079, "Ir 5d": 0.31, "Zn 3d": 0.012, "In 5s": 0.018, "In 5p": 0.7}}, "structure": {"cell": {"a": 7.384, "b": 4.54, "c": 8.058, "beta": 107.46}, "sites": [["La", "2e", 0.1363, 0.25, 0.3363], ["La", "2e", 0.2772, 0.25, 0.9488], ["Ir", "2e", 0.8753, 0.25, 0.9089], ["Zn", "2e", 0.5541, 0.25, 0.6763], ["In", "2e", 0.6604, 0.25, 0.351]], "relaxed_in": "r²SCAN", "starting_structure": "a calculated one from the Alexandria database"}, "ground_state": {"method": "r²SCAN", "program": "our DFT code", "energy_above_hull_meV_per_atom": 47, "magnetic_order": "none"}, "notes_on_the_results": {"notes": ["Within 1.5 eV of the Fermi level the density of states, per eV and atom and averaged over about 0.1 eV, is highest (0.87) at +0.85 eV. Within 1.5 eV of the Fermi level it is lowest (0.43) at −1.25 eV."]}, "run_times": {"this_property": ["Our DFT code, r²SCAN single point with density of states (10 atoms, 200 k-points, 1,350-point k-mesh for the density of states): 58 s on 16 vCPUs (AMD EPYC)."]}}